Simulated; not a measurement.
{"formula": "PdPt2Ga2", "space_group": "C2/m", "property": "relaxed structure and formation energy", "method": {"name": "r²SCAN", "program": "our DFT code", "known_error": "On alloys and other crystals with few anions or none in our tests, it missed measured formation enthalpies by 0.05 eV per atom and volumes by 1.5% on average. Its competing phases and elements may have used any of our builds. Put on one zero, their energies agreed within 0.13 meV per atom in nine of ten, but about one magnetic run in fifty ended in another state."}, "notes": ["A learned potential took the relaxation's first steps, and DFT finished it. No distortion of lower symmetry was looked for, except any that an order of spins or orbitals brings, so the crystal may be unstable against one.", "The values with spin–orbit coupling rest on a further run, with no atom moved. All the others leave it out. In our tests on six compounds, our DFT code and VASP differed by 0.01 eV per atom on average in the coupling's effect on the formation energy.", "The hull is built from a list of measured and predicted phases of these elements, in the same method. Most of those were relaxed by a learned potential and then loosely by DFT, which in a few left the potential's cell as it was.", "In our tests the cohesive energies of 22 transition metals missed by 0.4 eV per atom on average, and a compound carries its elements' errors in proportion.", "The states at the Fermi level are averaged over about 0.1 eV.", "The formation energy is relative to fcc Pd (ferromagnetic in r²SCAN, unlike the real metal; the moments lower that metal by about 10 meV per Pd atom), fcc Pt and α-Ga.", "Our list of phases has no other structure of this formula, so none was compared."], "structure": {"cell": {"a": 7.737, "b": 4.131, "c": 5.095, "beta": 102.63}, "sites": [["Pd", "2a", 0, 0, 0], ["Pt", "4i", 0.3059, 0, 0.6917], ["Ga", "4i", 0.3616, 0, 0.2179]], "relaxed_in": "r²SCAN", "before_relaxation": {"source": "a calculated one from the Alexandria database", "space_group": "C2/m", "cell": {"a": 7.787, "b": 4.197, "c": 5.141, "beta": 104}, "sites": [["Pd", "2a", 0, 0, 0], ["Pt", "4i", 0.3014, 0, 0.6906], ["Ga", "4i", 0.3646, 0, 0.2198]]}}, "values": {"formation_energy_eV_per_atom": -0.626, "energy_above_hull_meV_per_atom": 42, "cohesive_energy_eV_per_atom": 4.85, "band_gap_eV": 0.0, "states_at_fermi_level_per_eV_per_atom": 0.25, "unenhanced_sommerfeld_coefficient_mJ_per_K2_per_mol_of_atoms": 0.58, "density_g_per_cm3": 13.3, "volume_Å3_per_atom": 15.89, "magnetic_order": "none", "formation_energy_with_spin_orbit_eV_per_atom": -0.597, "band_gap_with_spin_orbit_eV": 0.0, "states_at_fermi_level_with_spin_orbit_per_eV_per_atom": 0.26, "dimensions_of_bonding": 3, "is_polar": false, "nearest_neighbours_Å": {"Pt–Ga": 2.51, "Pd–Ga": 2.68}, "neighbours": {"Pd": "6 Ga (4 at 2.68 and 2 at 2.77 Å) and 6 Pt (4 at 2.82 and 2 at 3.11 Å)", "Pt": "5 Ga at 2.51 to 2.62 Å, 3 Pd (2 at 2.82 and 1 at 3.11 Å) and 2 Pt at 2.84 Å", "Ga": "5 Pt at 2.51 to 2.62 Å, 3 Pd (2 at 2.68 and 1 at 2.77 Å) and 3 Ga (1 at 3.19 and 2 at 3.24 Å)"}, "lowest_mixture_of_other_formulas": [{"formula": "PdPtGa", "space_group": "Pnma", "share_of_atoms": 0.6, "formation_energy_eV_per_atom": -0.641, "structure_is_from": "Alexandria"}, {"formula": "PtGa", "space_group": "P6_3/mmc", "share_of_atoms": 0.4, "formation_energy_eV_per_atom": -0.708, "structure_is_from": "Alexandria"}], "energy_above_that_mixture_meV_per_atom": 42}, "notes_on_the_results": {"notes": ["No lower state came from starting with parallel spins."]}, "run_times": {"relaxation_and_ground_state": ["The learned potential PET-MAD, first guess at the structure, which DFT may not use (5 atoms): 13 s on 4 vCPUs (Intel Xeon).", "Our DFT code, r²SCAN single point, 5 runs (5 atoms): from 10 s (480 k-points, light settings) to 25 s (1,200 k-points) on 4 vCPUs (AMD EPYC), summing to 75 s.", "Our DFT code, r²SCAN relaxation (5 atoms, 480 k-points, 6 steps): 12 s on 16 vCPUs (AMD EPYC).", "Our DFT code, r²SCAN single point with band energies (5 atoms, 576 k-points, bands at 773 k-points): 11 s on 16 vCPUs (AMD EPYC).", "Our DFT code, r²SCAN single point with density of states (5 atoms, 245 k-points, 1,960-point k-mesh for the density of states): 8 s on 16 vCPUs (AMD EPYC).", "Our DFT code, r²SCAN+SOC single point with density of states (5 atoms, 245 k-points, 1,960-point k-mesh for the density of states): 19 s on 16 vCPUs (AMD EPYC).", "Together these used 19 vCPU-minutes."]}}